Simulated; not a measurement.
{"formula": "Ba2Sr3GaAl5", "space_group": "P-6m2", "property": "electric field gradients and quadrupole couplings", "method": {"name": "r²SCAN", "program": "dft", "known_error": "In our tests on 74 crystals, none a known magnet or with a U, 83 quadrupole couplings lay typically 10% from the measured ones, but small ones can be far off, and in four salts with nearly degenerate d orbitals Fe's Mössbauer splittings were mostly 1.6 to 3 times too large."}, "notes": ["The gradients are for atoms at rest. Vzz is the tensor's principal value of largest size. A coupling is the size of eQVzz/h, for the isotope's tabulated quadrupole moment Q (Stone, IAEA, INDC(NDS)-0833, 2021). A site's number counts its element's sites in the structure's order.", "The gradients are those of the magnetic state, whose order, uneven filling of the orbitals or slight distortion can give a site a gradient or an asymmetry that the structure's symmetry forbids. Where it makes a site's atoms differ, the largest is given. An NQR line leaves out the hyperfine field of that order, which would split it."], "caution": "The crystal's structure or ground state is in some doubt; see the notes after the results.", "structure": {"cell": {"a": 5.89, "c": 10.946}, "sites": [["Ba", "2g", 0, 0, 0.1954], ["Sr", "1c", "1/3", "2/3", 0], ["Sr", "2i", "2/3", "1/3", 0.3265], ["Ga", "1e", "2/3", "1/3", 0], ["Al", "2h", "1/3", "2/3", 0.3134], ["Al", "3k", 0.1596, 0.8404, 0.5]], "relaxed_in": "r²SCAN", "starting_structure": "a calculated one from the Open Quantum Materials Database"}, "values": {"sites": {"Ba": {"Vzz_1e21_V_per_m2": -2.89, "asymmetry": 0.0, "isotope": "137Ba", "quadrupole_coupling_size_MHz": 16.5, "highest_NQR_line_MHz": 8.26}, "Sr1": {"Vzz_1e21_V_per_m2": -2.88, "asymmetry": 0.0, "isotope": "87Sr", "quadrupole_coupling_size_MHz": 21.2, "highest_NQR_line_MHz": 3.54}, "Sr2": {"Vzz_1e21_V_per_m2": 0.37, "asymmetry": 0.0, "isotope": "87Sr", "quadrupole_coupling_size_MHz": 2.76, "highest_NQR_line_MHz": 0.459}, "Ga": {"Vzz_1e21_V_per_m2": 2.51, "asymmetry": 0.0, "isotope": "69Ga", "quadrupole_coupling_size_MHz": 10.4, "highest_NQR_line_MHz": 5.18}, "Al1": {"Vzz_1e21_V_per_m2": -0.68, "asymmetry": 0.0, "Vzz_axis": "along c", "isotope": "27Al", "quadrupole_coupling_size_MHz": 2.39, "highest_NQR_line_MHz": 0.718}, "Al2": {"Vzz_1e21_V_per_m2": -1.18, "asymmetry": 0.26, "Vzz_axis": "along c", "isotope": "27Al", "quadrupole_coupling_size_MHz": 4.19, "highest_NQR_line_MHz": 1.24}}}, "ground_state": {"method": "r²SCAN", "program": "dft", "energy_above_hull_meV_per_atom": 21, "magnetic_order": "ferromagnetic", "kind_of_order_is_decided_in_this_method": false}, "notes_on_the_results": {"notes": ["By Löwdin's projections, Al1's p orbital along the axis of Vzz holds 0.79 electrons, and the two across it 0.74 each on average; Al2's p orbital along the axis of Vzz holds 0.77 electrons, and the two across it 0.71 each on average. These counts move charge from anions to cations, so they compare only between sites with like neighbours, and to about 0.03 electron. In our tests an imbalance of under 0.2 electron followed the gradient poorly.", "At Ba, Sr1, Sr2 and Ga, a coarser mesh of k-points may change the gradient by up to a quarter, or by 0.04 × 10²¹ V/m² where it is small.", "The remaining notes are on the crystal's structure and ground state.", "The magnetic order is undecided, since the lowest states are too close to rank with confidence. DFT often gives a metal weak moments that the real one lacks, so this one's may not be real."]}, "run_times": {"this_property": ["r²SCAN single point with electric field gradients, 2 runs (11 atoms, spin-polarised): 28 s (405 k-points) and 42 s (726 k-points) on 16 vCPUs (AMD EPYC).", "r²SCAN single point (11 atoms, 405 k-points, spin-polarised): 37 s on 16 vCPUs (AMD EPYC).", "Together these used 29 vCPU-minutes."]}}